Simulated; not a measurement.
{"series": "Permittivity and gap: perovskite AScO₃, as a (001) film at +1% biaxial strain", "what_changes": "A", "about": "These values are gathered from the members' own records, and the series may have further members that aren't given here. A pair of members is compared in the methods that have both. The methods disagree on it if two put it in opposite orders, each by more than any stated margin, and it's otherwise too close to tell if one is within that margin. Signs are counted likewise. A percentage is null where the mean size is within the margin. Agreement between methods doesn't show that they're right.", "quantities": [{"quantity": "1000 over the static permittivity normal to the film", "methods_and_checks": ["DFT in VASP at 0 K, in small ordered cells, from structures that the learned potential PET-MAD proposed. Each functional has its own relaxations. A ferroelectric cell's permittivity is that of one frozen domain. So a dopant or strain that makes it more polar can lower it here, and yet raise it at room temperature, by bringing the Curie point nearer. No such permittivity has a check against measurements. Of the checks against measurements that bear on such cells, r²SCAN+rVV10 passed 2 and missed 1, as the members' records say."], "members": [{"member": "Gd", "r²SCAN+rVV10": 44.7, "PBEsol": 42.9, "LDA": 45.4}, {"member": "La", "r²SCAN+rVV10": 34.6, "PBEsol": 33.2, "LDA": 35.1}], "agreement": {"margin": 0.5, "all methods": {"on_each_member's_sign": {"agree": 2, "disagree": 0}, "on_each_pair's_order": {"agree": 1, "disagree": 0}}, "PBEsol against r²SCAN+rVV10": {"on_each_member's_sign": {"agree": 2, "disagree": 0}, "on_each_pair's_order": {"agree": 1, "disagree": 0}, "mean_difference": -1.6, "mean_absolute_difference_as_percent_of_the_mean_size": 4.0, "mean_absolute_difference_in_changes_between_members_as_percent_of_their_mean_size": 4.0}, "LDA against r²SCAN+rVV10": {"on_each_member's_sign": {"agree": 2, "disagree": 0}, "on_each_pair's_order": {"agree": 1, "disagree": 0}, "mean_difference": 0.6, "mean_absolute_difference_as_percent_of_the_mean_size": 1.5, "mean_absolute_difference_in_changes_between_members_as_percent_of_their_mean_size": 2.0}}}, {"quantity": "1000 over the mean static permittivity", "methods_and_checks": ["DFT in VASP at 0 K, in small ordered cells, from structures that the learned potential PET-MAD proposed. Each functional has its own relaxations. A ferroelectric cell's permittivity is that of one frozen domain. So a dopant or strain that makes it more polar can lower it here, and yet raise it at room temperature, by bringing the Curie point nearer. No such permittivity has a check against measurements. Of the checks against measurements that bear on such cells, r²SCAN+rVV10 passed 2 and missed 1, as the members' records say."], "members": [{"member": "Gd", "r²SCAN+rVV10": 39.3, "PBEsol": 37.6, "LDA": 40.5}, {"member": "La", "r²SCAN+rVV10": 31.9, "PBEsol": 30.0, "LDA": 31.6}], "agreement": {"margin": 0.5, "all methods": {"on_each_member's_sign": {"agree": 2, "disagree": 0}, "on_each_pair's_order": {"agree": 1, "disagree": 0}}, "PBEsol against r²SCAN+rVV10": {"on_each_member's_sign": {"agree": 2, "disagree": 0}, "on_each_pair's_order": {"agree": 1, "disagree": 0}, "mean_difference": -1.8, "mean_absolute_difference_as_percent_of_the_mean_size": 5.1, "mean_absolute_difference_in_changes_between_members_as_percent_of_their_mean_size": 2.7}, "LDA against r²SCAN+rVV10": {"on_each_member's_sign": {"agree": 2, "disagree": 0}, "on_each_pair's_order": {"agree": 1, "disagree": 0}, "mean_difference": 0.45, "mean_absolute_difference_as_percent_of_the_mean_size": 2.1, "mean_absolute_difference_in_changes_between_members_as_percent_of_their_mean_size": 20.3}}}, {"quantity": "the permittivity between fields of ±1 MV/cm normal to the film", "methods_and_checks": ["DFT in VASP at 0 K, in small ordered cells, from structures that the learned potential PET-MAD proposed. Each functional has its own relaxations. For such cells it has no check against measurements."], "members": [{"member": "Gd", "r²SCAN+rVV10": 22.5, "PBEsol": 23.3, "LDA": 22.0}, {"member": "La", "r²SCAN+rVV10": 28.7, "PBEsol": 30.4, "LDA": 28.7}], "agreement": {"margin": 0.9, "all methods": {"on_each_member's_sign": {"agree": 2, "disagree": 0}, "on_each_pair's_order": {"agree": 1, "disagree": 0}}, "PBEsol against r²SCAN+rVV10": {"on_each_member's_sign": {"agree": 2, "disagree": 0}, "on_each_pair's_order": {"agree": 1, "disagree": 0}, "mean_difference": 1.25, "mean_absolute_difference_as_percent_of_the_mean_size": 4.9, "mean_absolute_difference_in_changes_between_members_as_percent_of_their_mean_size": 14.5}, "LDA against r²SCAN+rVV10": {"on_each_member's_sign": {"agree": 2, "disagree": 0}, "on_each_pair's_order": {"agree": 1, "disagree": 0}, "mean_difference": -0.25, "mean_absolute_difference_as_percent_of_the_mean_size": 1.0, "mean_absolute_difference_in_changes_between_members_as_percent_of_their_mean_size": 8.1}}}, {"quantity": "the gap, in eV", "methods_and_checks": ["DFT in VASP at 0 K, in small ordered cells, from structures that the learned potential PET-MAD proposed. Each functional has its own relaxations, but for the hybrids and any G₀W₀, which are on the r²SCAN+rVV10 structures. Of the checks against measurements that bear on such cells, HSE06 passed 1 and missed none, as the members' records say."], "members": [{"member": "Gd", "r²SCAN+rVV10": 5.05, "PBEsol": 4.49, "LDA": 4.49, "HSE06": 6.33, "dielectric-dependent hybrid": 6.64}, {"member": "La", "r²SCAN+rVV10": 4.49, "PBEsol": 3.92, "LDA": 3.87, "HSE06": 5.85, "dielectric-dependent hybrid": 6.05}], "agreement": {"margin": 0.02, "all methods": {"on_each_member's_sign": {"agree": 2, "disagree": 0}, "on_each_pair's_order": {"agree": 1, "disagree": 0}}, "PBEsol against r²SCAN+rVV10": {"on_each_member's_sign": {"agree": 2, "disagree": 0}, "on_each_pair's_order": {"agree": 1, "disagree": 0}, "mean_difference": -0.565, "mean_absolute_difference_as_percent_of_the_mean_size": 11.8, "mean_absolute_difference_in_changes_between_members_as_percent_of_their_mean_size": 1.8}, "LDA against r²SCAN+rVV10": {"on_each_member's_sign": {"agree": 2, "disagree": 0}, "on_each_pair's_order": {"agree": 1, "disagree": 0}, "mean_difference": -0.59, "mean_absolute_difference_as_percent_of_the_mean_size": 12.4, "mean_absolute_difference_in_changes_between_members_as_percent_of_their_mean_size": 10.7}, "HSE06 against r²SCAN+rVV10": {"on_each_member's_sign": {"agree": 2, "disagree": 0}, "on_each_pair's_order": {"agree": 1, "disagree": 0}, "mean_difference": 1.32, "mean_absolute_difference_as_percent_of_the_mean_size": 27.7, "mean_absolute_difference_in_changes_between_members_as_percent_of_their_mean_size": 14.3}, "dielectric-dependent hybrid against r²SCAN+rVV10": {"on_each_member's_sign": {"agree": 2, "disagree": 0}, "on_each_pair's_order": {"agree": 1, "disagree": 0}, "mean_difference": 1.57, "mean_absolute_difference_as_percent_of_the_mean_size": 33.0, "mean_absolute_difference_in_changes_between_members_as_percent_of_their_mean_size": 5.4}}}]}